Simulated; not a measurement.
{"formula": "La7OsCl12", "space_group": "R-3", "property": "Mössbauer parameters", "of": {"nucleus": "189Os"}, "method": {"name": "r²SCAN+rVV10", "program": "dft", "known_error": "These runs use the DFT code's usual PAW data, as the ground state did."}, "notes": ["The parameters are for atoms at rest. Velocities are for the γ ray of 36.2 keV. The coupling is eQVzz, for the ground level's tabulated quadrupole moment Q of +860 mb (Stone, IAEA, INDC(NDS)-0833, 2021).", "The hyperfine field rests on the calculated magnetic order, leaves out its orbital and dipolar parts, which can be as large, and isn't given as a value. It has hardly been tested at this nucleus, and may be several times off.", "The isomer shift is against a source of ¹⁸⁹Ir, from the density at the nucleus by a straight line that is fitted to the measured shifts of 5 sites. So few sites, none of them in an alloy, make the known error itself unsure, and three of them are complex ions, which we calculated in salts of our own choice. We haven't compared this nucleus's calculated couplings with measured ones.", "Spin–orbit coupling is left out, which can move the gradients at and beside Os. In our tests it moved some heavy elements' by next to nothing, and Bi's in Bi₂Se₃ by over half.", "The gradients are those of the magnetic state, whose order, uneven filling of the orbitals or slight distortion can give a site a gradient or an asymmetry that the structure's symmetry forbids.", "The remaining notes are on the crystal's structure and ground state.", "The ground state's band edges weren't searched for again with spin–orbit coupling, so its gap with that may be too wide. The ground state's two gaps alone don't show whether spin–orbit coupling has inverted the bands.", "r²SCAN+rVV10 can choose the wrong magnetic order, or give one to a crystal that really has none."], "caution": "The crystal's structure or ground state is in some doubt; see the notes after the results.", "values": {"sites": {"Os": {"isomer_shift_mm_per_s": -3.49, "quadrupole_coupling_mm_per_s": -16.76, "Vzz_1e21_V_per_m2": -23.5, "asymmetry": 0.04, "Vzz_axis": "along c", "contact_hyperfine_field_T": null}}}, "structure": {"cell": {"a": 14.954, "c": 9.96}, "sites": [["La", "3a", 0, 0, 0], ["La", "18f", 0.0333, 0.1662, 0.3351], ["Os", "3b", 0, 0, 0.5], ["Cl", "18f", 0.0266, 0.5727, 0.1625], ["Cl", "18f", 0.0392, 0.1797, 0.8479]], "relaxed_in": "r²SCAN+rVV10", "starting_structure": "a calculated one from the Alexandria database"}, "ground_state": {"method": "r²SCAN+rVV10", "program": "dft", "energy_above_hull_meV_per_atom": 82, "magnetic_order": "antiferromagnetic", "kind_of_order_is_decided_in_this_method": false}, "notes_on_the_results": {"notes": ["At Os the calculation gives a contact hyperfine field of size 56.8 T.", "By Löwdin's projections in the DFT code, Os's d orbitals hold 7.03 electrons, and dxy + dx²−y² − (dxz + dyz)/2 − dz² is +0.03, with z along the axis of Vzz. These counts move charge from anions to cations, so they compare only between sites with like neighbours, and to about 0.03 electron. A positive imbalance makes Vzz more positive, but uneven p orbitals, which aren't counted, often outweigh it.", "The remaining notes are on the crystal's structure and ground state.", "The magnetic order is undecided, since the lowest states are too close to rank with confidence.", "In its magnetic order, a distortion shifts atoms by up to 0.01 Å, which is averaged out in the structure that is given.", "In r²SCAN+rVV10, a gap as narrow as this crystal's is often half the real one, or less."]}, "run_times": {"this_property": ["r²SCAN+rVV10 single point with electric field gradients (40 atoms, 90 k-points, spin-polarised): 5.9 min on 16 vCPUs (Intel Xeon).", "r²SCAN+rVV10 single point with electric field gradients on a coarser k-mesh as a check (40 atoms, 48 k-points, spin-polarised): 98 s on 16 vCPUs (Intel Xeon).", "r²SCAN+rVV10 single point (40 atoms, 108 k-points, spin-polarised): 36 min on 16 vCPUs (Intel Xeon).", "Together these used 12 vCPU-hours."]}}